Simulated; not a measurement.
{"formula": "ScMgPt2Al2", "space_group": "P-3m1", "property": "optical response and colour of a metal", "method": {"name": "r²SCAN", "program": "dft", "known_error": "In our tests on 21 metals, its reflectance near 633 nm missed the measured one by 4 percentage points in the median, but by 19 to 28 in copper, TiN and AuAl₂, and in an earlier test by 38 in VN."}, "notes": ["The spectrum is that of independent particles, without local fields or spin–orbit coupling. The free electrons' damping isn't calculated, but taken as 0.1 eV. The transitions between bands are smeared by 0.1 eV, and their lifetimes, which would smooth peaks and dips, are left out.", "A reflectance is a flat surface's at normal incidence, and the colour is that of its mirror reflection in daylight. They and ε are means over polarisations. The film is free-standing and has that mean ε, and the sunlight is AM1.5G. The sphere is far smaller than the wavelength, and a value for a range is a mean over photon energy. The dip is the lowest clear local minimum from 390 to 750 nm, and its place is only rough.", "The lowest plasmon is taken as the first energy at which ε₁ rises through zero with an ε₂ under 2, or under 5 if that zero is sharp. The strongest peak of energy loss can lie far higher. Over 8 eV ε₁ often grazes zero, so the plasmon can be many eV wide, and another zero could have counted. Its energy hasn't been tested against measurement."], "structure": {"cell": {"a": 4.383, "c": 5.995}, "sites": [["Sc", "1a", 0, 0, 0], ["Mg", "1b", 0, 0, 0.5], ["Pt", "2d", "1/3", "2/3", 0.2581], ["Al", "2d", "1/3", "2/3", 0.7215]], "relaxed_in": "r²SCAN", "starting_structure": "a calculated one from the Alexandria database"}, "values": {"unscreened_plasma_energy_of_free_electrons_eV": 5.9, "least_unscreened_plasma_energy_over_polarisations_eV": 5.8, "polarisation_of_plasmon_and_onset": "none, as they are those of the mean ε", "lowest_plasmon_eV": 15.07, "interband_onset_eV": null, "reflectance_percent": {"450 nm": 44, "550 nm": 51, "633 nm": 58, "650 nm": 59}, "permittivity_at_633_nm": {"ε1": -5.4, "ε2": 14}, "dip_in_reflectance": {"wavelength_nm": 400, "reflectance_percent": 42}, "interband_ε2": {"0.5 eV": 66, "0.75 eV": 44, "1 eV": 27, "1.25 eV": 15, "1.5 eV": 12, "2 eV": 13, "3 eV": 9.7, "5 eV": 7.6}, "plasmonic_quality_−ε1/ε2_at_633_nm": 0.38, "colour_CIELAB": {"L*": 77, "a*": 3, "b*": 8, "C*": 9}, "sunlight_absorbed_by_an_opaque_piece_percent": 36, "daylight_through_a_10_nm_film_percent": 34, "width_of_hyperbolic_range_eV": 0.0, "absorption_of_a_small_sphere_in_water_um2_per_um3": {"400 to 700 nm": 22, "700 to 1350 nm": 5.7}, "mean_interband_ε2_from_800_to_2500_nm": 30}, "ground_state": {"method": "r²SCAN", "program": "dft", "energy_above_hull_meV_per_atom": 65, "magnetic_order": "none"}, "notes_on_the_results": {"notes": ["The free electrons' plasma energy is 5.90 eV (5.9 across c and 5.8 along c). The mean ε₁ first rises through zero at 3.00 eV, but with an ε₂ of 9.8 that is too damped to count as a plasmon. The lowest zero that is sharp, or has little loss, is the plasmon at 15.07 eV.", "The mean ε₂ of the transitions between bands is already over 1 at 0.3 eV, the lowest energy that is looked at, so no onset is given. A clear window, in which it stays under 1 just above the plasmon, is looked for only where the plasmon lies under 5 eV.", "At 633 nm, depending on the polarisation, it reflects 58% across c and 60% along c, a contrast of 2 points.", "The absorption of a small sphere of it in water has no strong, clear peak between 0.5 and 5 eV, but rises to 70 μm² per μm³ by 5 eV. The sphere's plasmon needs ε₁ near −3.5 and a small ε₂.", "From 2.53 eV to 4.26 eV, ε₁ is negative for one polarisation and positive for another, and that is the widest of several such stretches. But to count as hyperbolic it has to be larger in size than ε₂ in both, and no such range is 0.05 eV wide. Within that stretch it comes nearest at 3.16 eV, where ε is 3.0 + 9.6i across c and −3.8 + 11i along c."]}, "run_times": {"this_property": ["r²SCAN single point with independent-particle optics (6 atoms, 800 k-points, 79 bands, k·p interpolation between the k-points): 56 s on 4 vCPUs (Intel Xeon)."]}}